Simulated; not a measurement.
{"formula": "LaAl3AmO7", "space_group": "P2_1", "property": "effective masses", "method": {"name": "r²SCAN without spin–orbit coupling or phonons, as the bare bands' conductivity masses, averaged over each edge's carriers at 300 K", "program": "The DFT code and BoltzTraP2 26.3.1"}, "notes": ["A carrier's mass is the harmonic mean over directions.", "The distance to the next band is the least at one k-point, among the states within 0.1 eV of the edge.", "A density-of-states mass is that of one band with both spins which would hold as many carriers.", "The moments are held in their order, which a real crystal may have lost at 300 K. Another order, even of nearly the same energy, can halve or double a heavy mass.", "Values are capped at 50 mₑ. A heavier mass is only rough, and the interpolation's noise can make it far too light.", "In reality an actinide's 5f bands are much changed by spin–orbit coupling and by correlation, which are left out, so the figures for any edge that is made of them are only a rough guide.", "Coordinates of k are in the reciprocal axes of the conventional cell.", "The remaining notes are on the crystal's structure and ground state.", "Nearly all the compounds of Am from which the hull is built are copies of like elements' compounds, so a missing competing phase is likelier than usual.", "A partly filled 5f shell has several states in r²SCAN, and a calculation can end in one that is up to 0.1 eV per atom above the lowest, with another gap and another ranking of the magnetic orders. In our tests against measurement, r²SCAN bound trivalent americium too weakly, by about 0.8 eV for each Am atom, and tetravalent by 0.4. So it can make americium divalent where it really isn't.", "The ground state's moments on americium are the spins alone, without the orbital moments that spin–orbit coupling brings. In trivalent americium, the usual kind, the orbital moment cancels the spin, so americium may really have no moment.", "r²SCAN puts the filled 5f levels of americium too high and the empty ones too low, so the real gap may be much wider than r²SCAN's, as it was by 1.5 to 2 eV in our tests of three dioxides.", "With spin–orbit coupling a gap in r²SCAN is usually too narrow, so it needn't be nearer the real one than the gap without.", "r²SCAN can choose the wrong magnetic order, or give one to a crystal that really has none."], "caution": "Some of these results are doubtful; see the notes after them.", "structure": {"cell": {"a": 5.245, "b": 7.887, "c": 7.895, "beta": 90.01}, "sites": [["La", "2a", 0.0075, 0, 0.0936], ["Al", "2a", 0.4619, 0.8037, 0.8952], ["Al", "2a", 0.4652, 0.5167, 0.6084], ["Al", "2a", 0.499, 0.1603, 0.754], ["Am", "2a", 0.0112, 0.3237, 0.4149], ["O", "2a", 0.2045, 0.0168, 0.3782], ["O", "2a", 0.2072, 0.3011, 0.0963], ["O", "2a", 0.3011, 0.7421, 0.0842], ["O", "2a", 0.3107, 0.3281, 0.6763], ["O", "2a", 0.3145, 0.9995, 0.8499], ["O", "2a", 0.3278, 0.5682, 0.412], ["O", "2a", 0.3306, 0.6621, 0.7503]], "relaxed_in": "r²SCAN", "starting_structure": "a guess, made by putting other elements into another crystal's structure, with its cell estimated from like compounds, by learned potentials and a fit to DFT's volumes"}, "values": {"electron_mass_mₑ": 0.58, "electron_masses_by_direction_mₑ": {"at 27° from [10−1]": 0.61, "across that direction": 0.57}, "electron_density_of_states_mass_mₑ": 0.38, "effective_density_of_conduction_states_at_300_K_per_cm3": 5.9e+18, "conduction_bottom_at": "Γ", "distance_to_the_next_conduction_band_of_its_spin_eV": 0.94, "distance_to_the_conduction_bottom_of_the_other_spin_eV": 0.2, "hole_mass_mₑ": 41, "hole_masses_by_direction_mₑ": {"along b": 16, "at 8° from a": "over 50", "at 8° from the normal to the ab plane": "over 50"}, "hole_density_of_states_mass_mₑ": 17, "effective_density_of_valence_states_at_300_K_per_cm3": 1.8e+21, "valence_top_at": "zone-boundary point k = (0.5, 0, 0)", "distance_to_the_next_valence_band_of_its_spin_eV": 0.0, "distance_to_the_valence_top_of_the_other_spin_eV": "over 3"}, "ground_state": {"method": "r²SCAN", "program": "dft", "energy_above_hull_meV_per_atom": 7, "magnetic_order": "ferromagnetic", "kind_of_order_is_decided_in_this_method": false}, "notes_on_the_results": {"notes": ["Spin–orbit coupling, which is left out, takes much of r²SCAN's gap, so the real masses may be far from these, and even several times lighter.", "Holes, whose edge lies at the zone-boundary point k = (0.5, 0, 0): 15.6 mₑ along b, 160 at 8° from a and 330 at 8° from the normal to the ab plane, with a harmonic mean of 40.7. Their density-of-states mass, that of one band with both spins which would hold as many carriers as all their valleys do, is 17.0 mₑ. At the edge's own wavevector, the next band of its spin lies 0.03 eV lower. Among the states within 0.1 eV of the edge, that vertical distance falls to zero. The other spin's edge lies about 4.67 eV lower.", "The gap of these bands, 0.19 eV, is well under HSE06's, 1.22, so their edges may be other states than the real ones, or have other shapes.", "The remaining notes are on the crystal's structure and ground state.", "The magnetic order is undecided, since the lowest states are too close to rank with confidence.", "The gap depends on the order: in r²SCAN and on the same k-points, another state, with opposed spins and no net moment, has a gap that is 0.07 eV wider."], "on_the_method": {"known_error": "We have no test on magnets or on bands as narrow as its holes', whose masses depend strongly on the functional, and whose real carriers often hop as small polarons."}}, "run_times": {"this_property": ["r²SCAN single point with band energies, 5 runs (24 atoms, 128 k-points, spin-polarised): from 2.5 min (bands at 53 k-points) to 7.8 min (bands at 320 k-points) on 16 vCPUs (Intel Xeon), summing to 23 min.", "BoltzTraP2, band interpolation and Boltzmann transport (24 atoms, 16 bands, 392 irreducible k-points): 7 s on 4 vCPUs (Intel Xeon).", "Together these used 6.2 vCPU-hours."]}}